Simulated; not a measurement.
{"formula": "LiSmCu2P2", "space_group": "P-3m1", "property": "plasma frequency and Fermi velocity", "method": {"name": "r²SCAN", "program": "Our DFT code and BoltzTraP2 26.3.1", "known_error": "In our tests on 28 metals, its plasma frequencies missed the measured ones by 13% in the median and were mostly too high, most of all in the magnets Fe and FeSn, at 1.7 and 2.6 times the measured."}, "notes": ["BoltzTraP2 interpolated the bands from 712 irreducible k-points. The sums over the Fermi surface are at 300 K, without spin–orbit coupling. The plasma frequency is Drude's, unscreened. All electrons are taken to have one mean free path λ, which isn't calculated. Correlations that make electrons heavier are left out.", "The remaining notes are on the crystal's structure and ground state.", "Sm is calculated as trivalent, with its 4f electrons held in the core, so their moment and levels are left out. Its PAW file is pslibrary's, regenerated with an added f projector that was set by agreement with VASP."], "values": {"plasma_frequency_eV": 2.08, "rms_fermi_velocity_1e5_m_per_s": 6.4, "resistivity_times_mean_free_path_1e-16_ohm_m2": 75.1, "lowest_plasma_frequency_eV": 1.97, "highest_plasma_frequency_eV": 2.28, "resistivity_times_mean_free_path_along_best_axis_1e-16_ohm_m2": 66.5, "resistivity_times_mean_free_path_along_worst_axis_1e-16_ohm_m2": 80.3}, "structure": {"cell": {"a": 3.991, "c": 6.677}, "sites": [["Li", "1a", 0, 0, 0], ["Sm", "1b", 0, 0, 0.5], ["Cu", "2d", "1/3", "2/3", 0.1643], ["P", "2d", "1/3", "2/3", 0.769]], "relaxed_in": "r²SCAN", "starting_structure": "a calculated one from the Materials Project"}, "ground_state": {"method": "r²SCAN", "program": "our DFT code", "energy_above_hull_meV_per_atom": 0, "magnetic_order_without_4f_moments": "none"}, "notes_on_the_results": {"notes": ["The plasma frequency is 1.97 eV in the ab plane and 2.28 along c, with a root mean square of 2.08. On their own k-mesh, these sums have 0.062 states per eV and atom at the Fermi level.", "The resistivity times λ is 80.3 × 10⁻¹⁶ Ω m² in the ab plane and 66.5 along c, with a harmonic mean of 75.1."]}, "run_times": {"this_property": ["Our DFT code, r²SCAN single point with band energies, 4 runs (6 atoms, 576 k-points): from 13 s (bands at 101 k-points) to 17 s (bands at 320 k-points) on 4 vCPUs (AMD EPYC), summing to 63 s.", "Our DFT code, r²SCAN single point with band energies (6 atoms, 576 k-points, bands at 712 k-points): 9 s on 16 vCPUs (AMD EPYC).", "BoltzTraP2, band interpolation and Boltzmann transport, 3 runs (6 atoms, 4 bands): from 4 s (294 irreducible k-points) to 6 s (712 irreducible k-points) on 4 vCPUs (AMD EPYC), summing to 15 s.", "Together these used 7.6 vCPU-minutes."]}}